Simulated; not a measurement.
{"formula": "Ba2Ca2As2O", "space_group": "I4/mmm", "property": "Seebeck coefficient against doping and temperature", "of": {"carriers": "holes"}, "method": {"name": "Boltzmann equation at a constant relaxation time, on HSE06's bands with spin–orbit coupling, as our own script fitted them to its levels and r²SCAN's", "program": "The DFT code and BoltzTraP2 26.3.1", "known_error": "In our tests on 16 doped crystals with gaps under 1 eV in r²SCAN, it missed 66 measured coefficients by 20 μV/K in the median, and nine in ten by under 70. Our checks add no k-points between the lines that a note describes, so a value can occasionally be off by several times what they show, above all where many bands cross near an edge, as in a supercell."}, "notes": ["Each mass is that of one parabolic band with as many holes and the same conductivity or Seebeck coefficient.", "The values without an axis are for grains of all orientations side by side.", "While one sign of carrier conducts, the coefficient depends on how the relaxation time changes with energy, and not on its length. The second set of values has scattering in proportion to the density of states, which in doped crystals missed measurements by more, nearly always falling short, and sometimes had the wrong sign.", "Doping only moves the Fermi level in the static crystal's bands, which is crude at 10²¹ per cm³. Phonon drag and polarons are left out, and whether the crystal can be so doped or so heated isn't calculated."], "caution": "Some of these results are doubtful; see the notes after them.", "values": {"net_doping_per_cm3": [1e+18, 1e+19, 1e+20, 1e+21], "seebeck_coefficient_microvolt_per_K": {"300 K": [375, 189, 65, 22], "600 K": [479, 286, 126, 60], "900 K": [542, 359, 186, 96]}, "seebeck_coefficient_with_scattering_by_density_of_states_microvolt_per_K": {"300 K": [319, 136, 20, -33], "600 K": [408, 215, 54, -42], "900 K": [451, 272, 93, -29]}, "seebeck_coefficient_by_axis_microvolt_per_K": {"a": {"300 K": [375, 190, 66, 21], "600 K": [480, 287, 128, 59], "900 K": [544, 361, 188, 95]}, "c": {"300 K": [376, 189, 44, null], "600 K": [461, 266, 92, 93], "900 K": [510, 329, 154, 122]}}, "conductivity_over_relaxation_time_1e18_per_ohm_m_s": {"300 K": [0.089, 0.86, 6.7, 28], "600 K": [0.074, 0.72, 6.0, 27], "900 K": [0.059, 0.58, 5.0, 26]}, "conductivity_over_relaxation_time_by_axis_1e18_per_ohm_m_s": {"a": {"300 K": [0.13, 1.2, 9.5, 41], "600 K": [0.1, 1.0, 8.6, 40], "900 K": [0.084, 0.82, 7.1, 37]}, "c": {"300 K": [0.016, 0.16, 1.1, null], "600 K": [0.013, 0.12, 0.89, 2.6], "900 K": [0.0092, 0.088, 0.68, 2.7]}}, "undoped_seebeck_coefficient_microvolt_per_K": {"600 K": -102, "900 K": -106}, "undoped_seebeck_coefficient_with_scattering_by_density_of_states_microvolt_per_K": {"600 K": -268, "900 K": -240}, "undoped_seebeck_coefficient_by_axis_microvolt_per_K": {"a": {"600 K": -93, "900 K": -100}, "c": {"600 K": -233, "900 K": -195}}, "undoped_conductivity_over_relaxation_time_1e18_per_ohm_m_s": {"600 K": 0.00026, "900 K": 0.011}, "undoped_conductivity_over_relaxation_time_by_axis_1e18_per_ohm_m_s": {"a": {"600 K": 0.00036, "900 K": 0.015}, "c": {"600 K": 5.2e-05, "900 K": 0.002}}, "undoped_carriers_of_each_sign_per_cm3": {"600 K": 1500000000000000.0, "900 K": 7.6e+16}, "fermi_level_below_the_valence_band_top_eV": {"300 K": [-0.05, 0.02, 0.16, 0.43], "600 K": [-0.16, -0.03, 0.13, 0.41], "900 K": [-0.3, -0.12, 0.09, 0.37]}, "conductivity_mass_in_electron_masses": {"300 K": [0.32, 0.33, 0.42, 0.99], "600 K": [0.38, 0.39, 0.47, 1.0], "900 K": [0.48, 0.49, 0.57, 1.1]}, "seebeck_mass_in_electron_masses": {"300 K": [0.4, 0.41, 0.48, 0.72], "600 K": [0.45, 0.45, 0.52, 1.0], "900 K": [0.54, 0.54, 0.61, 1.1]}, "highest_power_factor_over_relaxation_time_1e10_W_per_m_K2_s": {"300 K": 3.3, "600 K": null, "900 K": 24}, "doping_at_that_power_factor_per_cm3": {"300 K": 2e+19, "600 K": null, "900 K": 1e+21}, "seebeck_coefficient_at_that_power_factor_microvolt_per_K": {"300 K": 135, "600 K": null, "900 K": 96}, "with_a_coefficient_of_at_least_100_microvolt_per_K": {"highest_power_factor_over_relaxation_time_1e10_W_per_m_K2_s": {"600 K": 9.6, "900 K": 22}, "doping_at_that_power_factor_per_cm3": {"600 K": 1e+20, "900 K": 8e+20}, "seebeck_coefficient_at_that_power_factor_microvolt_per_K": {"600 K": 121, "900 K": 101}}, "gap_of_these_bands_eV": 0.97}, "structure": {"cell": {"a": 4.692, "c": 16.899}, "sites": [["Ba", "4e", 0, 0, 0.1691], ["Ca", "4c", 0, 0.5, 0], ["As", "4e", 0, 0, 0.375], ["O", "2a", 0, 0, 0]], "relaxed_in": "r²SCAN+rVV10", "starting_structure": "a calculated one, made by putting other elements into a structure from the Materials Project or the Crystallography Open Database and relaxing it with the learned potential PET-OMat"}, "ground_state": {"method": "r²SCAN+rVV10", "program": "dft", "energy_above_hull_meV_per_atom": 0, "magnetic_order": "none"}, "notes_on_the_results": {"notes": ["The bands are r²SCAN's, corrected by a fit to HSE06's own levels at 45 k-points. Near the edges the fit misses a point that is left out of it by about 1 meV, on average.", "The bands have a gap of 0.97 eV, against a gap of 0.69 eV in r²SCAN with spin–orbit coupling.", "Within 0.3 eV of their top, the valence bands have maxima at the zone-boundary point k = (0, 0, 1) (one valley) and at the zone-boundary point k = (0, 0, 1) (one valley, 0.25 eV lower). Here k is in the reciprocal axes of the conventional cell. Valleys with a barrier of under 15 meV between them count as one. Where two bands cross, the interpolation can make the crossing look like a valley.", "The sums count the calculated bands' states within 1.2 eV of the band edges, with BoltzTraP2's limit on the Fermi function's argument (fd._FD_XMAX) set to 60. For the second set, our script finds the mean squared velocity at each energy in bins of 0.005 meV, on up to eight randomly shifted k-meshes.", "BoltzTraP2 interpolated the bands from 150 k-points that symmetry leaves distinct, and misses further points near the edges by about 1 meV. The crystal's lattice planes lie up to 8.4 Å apart, so each k-point near a band edge was put on a line of 12 across the zone, at right angles to those planes. As a check, the sums were repeated with lines of half as many, and with a Fourier series that is smoother from one line to the next, each time with other random shifts. That changes the given tables of Seebeck coefficients and conductivities by 4% or less, with a coefficient's size taken as at least 86 μV/K and at most 500. Any that it changes by over 5%, or doesn't give, is null, as is an axis's coefficient wherever its conductivity is. So is any mass or power factor that rests on one, or itself changes by over 10%, or whose best doping isn't settled.", "The undoped crystal's own electrons and holes change the coefficient by 10 μV/K or more up to 10¹⁸ per cm³ at 900 K, and the second set's often at heavier doping and lower temperature too. Those values hang on the gap, and on giving electrons and holes the same relaxation time.", "The undoped values hang on the gap, and the coefficient above all on the assumption that electrons and holes have the same relaxation time. At 600 and 900 K they hold only for a perfect crystal, since a real one's defects can outnumber so few carriers. At 300 K so few carriers cross the gap that they aren't given.", "The highest power factor is sought among the dopings of 10¹⁷ to 10²¹ per cm³ that give the coefficient the carriers' own sign, and leave the Fermi level within 0.5 eV of the gap. At 900 K it is still rising at one of those limits. At 900 K its coefficient is under 100 μV/K in size, so the carriers' own conduction of heat would leave a poor thermoelectric.", "The remaining notes are on the crystal's structure and ground state.", "At its size, the gap in r²SCAN+rVV10 is typically 20 to 40% too narrow, by our tests, and can be under half the real one."]}, "run_times": {"this_property": ["r²SCAN single point, 2 runs (7 atoms): 7 s (75 k-points) and 15 s (243 k-points) on 4 vCPUs (AMD EPYC).", "r²SCAN single point with band energies, 2 runs (7 atoms, 147 k-points): 10 s (bands at 3 k-points) and 18 s (bands at 66 k-points) on 4 vCPUs (AMD EPYC).", "r²SCAN+SOC single point with band energies, 3 runs (7 atoms, 100 k-points): from 9 s (bands at 43 k-points) to 16 s (bands at 28 k-points) on 16 vCPUs, summing to 37 s.", "r²SCAN+SOC single point with band energies, 3 runs (7 atoms, 100 k-points): from 18 s (bands at 3 k-points) to 19 s (bands at 4 k-points) on 4 vCPUs (Intel Xeon), summing to 55 s.", "Gaussian-process model of a hybrid's correction to the bands, 3 runs: 1 to 2 s each on 4 vCPUs (AMD EPYC), summing to 4 s.", "HSE06+SOC single point with band energies, 2 runs (7 atoms, 32 k-points, light settings): 98 s (bands at 21 k-points) and 1.7 min (bands at 16 k-points) on 16 vCPUs (Intel Xeon).", "r²SCAN+SOC single point with band energies (7 atoms, 100 k-points, bands at 75 k-points): 31 s on 16 vCPUs (Intel Xeon).", "BoltzTraP2, band interpolation and Boltzmann transport, 3 runs (7 atoms, 7 bands): from 9 s (115 irreducible k-points) to 15 s (150 irreducible k-points) on 4 vCPUs (AMD EPYC), summing to 36 s.", "BoltzTraP2, band interpolation and search for valleys (7 atoms, 7 bands, 81 irreducible k-points): 3 s on 4 vCPUs (AMD EPYC).", "Together these used 81 vCPU-minutes."]}}